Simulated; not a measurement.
{"formula": "BiFeO3", "space_group": "R3m", "property": "core-level shift in X-ray photoemission", "of": {"line": "Bi 4f", "reference": "bismuth, in space group 166"}, "method": {"name": "r²SCAN without a U or spin–orbit coupling, with a core electron taken out of one atom in a supercell of 80 atoms, and the valence electrons relaxed (ΔSCF). Our own script subtracts the reference crystal's result", "program": "VASP 6.6.1, with our DFT code and pydefect 0.10.1 for a charged supercell's images", "known_error": "Our only tests on magnets were ten lines of Fe, Co, Ni, NiO, Co₃Sn₂S₂, CuBi₂O₄ and VN (to which r²SCAN gives moments), of which divalent Cu's lay 1.5 eV below the measured one, and the others from 0.7 below to 0.4 above, while in ionic oxides without moments most lines were about 1 eV too high."}, "notes": ["The hole leaves the supercell charged. The screening part includes a correction of +0.28 eV for its periodic images, with the electrons' permittivity of 6.8 to 7.7 that our DFT code gives in PBEsol+U.", "Counted from the valence band's top, as the known error's measurements of such crystals are too, a shift tells as much of that top as of the atom's charge. Counted from the Fermi level, as most spectra are, the line would lie higher by up to that top's real distance from the conduction band. The top is r²SCAN's, whose error differs between kinds of state, so a small shift between two crystals with unlike tops may be the functional's.", "A positive shift is a higher binding energy than the reference's. The initial-state part is from the level's depth in the ground state, and the screening part is positive where the hole is screened less well than in the reference. Satellites, vibrations and surfaces are left out.", "The level's depth is from the crystal's own cell, and the screening part from two runs of the supercell with the same settings, with the hole and without. There the hole's atom is a species of its own, and the others may have softer PAW files.", "The reference was calculated at its measured structure.", "The remaining notes are on the crystal's structure and ground state.", "A real form can lie above another if it is made at high pressure or temperature. DFT can also misrank two forms, as r²SCAN puts rutile above anatase, and hcp Co above bcc.", "In our tests on oxides, the gap in r²SCAN with a U missed measured ones by 0.5 eV on average, and was about as often too wide as too narrow.", "r²SCAN+U can choose the wrong magnetic order, or give one to a crystal that really has none."], "caution": "Some of these results are doubtful; see the notes after them.", "structure": {"cell": {"a": 5.625, "c": 7.113}, "sites": [["Bi", "3a", 0, 0, 0], ["Fe", "3a", 0, 0, 0.4245], ["O", "9b", 0.1575, 0.8425, 0.2181]], "relaxed_in": "r²SCAN+U (U = 2.5 eV on Fe)", "starting_structure": "a calculated one from the Materials Project"}, "values": {"binding_energy_from_the_valence_band_top_eV": 157.63, "binding_energy_shift_eV": 0.63, "initial_state_part_eV": -0.45, "screening_part_eV": 1.08, "counted_from": "the valence band's top", "reference_counted_from": "the Fermi level"}, "ground_state": {"method": "r²SCAN+U", "program": "our DFT code", "energy_above_hull_meV_per_atom": 23, "magnetic_order": "antiferromagnetic"}, "notes_on_the_results": {"notes": ["The spins were started in the crystal's antiferromagnetic order, but without its U. The reference, bismuth, is calculated with no moments allowed, so any shift includes what the moments themselves do.", "In the supercell of the reference, bismuth, the hole raises the Fermi level by 0.3 eV, so these energies may all be too low by up to that much.", "The remaining notes are on the crystal's structure and ground state.", "Another structure of this formula, a measured one (COD 2102909) in space group R3c, lies 20 meV per atom below the crystal."]}, "run_times": {"this_property": ["Our DFT code, PBEsol+U DFPT permittivity and Born charges with their ground state (10 atoms, 5×5×5 k-mesh, 6×6×6 k-mesh for the field's response in a reduced basis, spin-polarised): 2.4 min on 16 vCPUs (AMD EPYC).", "pydefect, image-charge correction: 3 s on 4 vCPUs (Intel Xeon).", "Its runs, timed or not, include those on its reference."]}}